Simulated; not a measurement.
{"conductor": "Nb (bcc)", "boundary": "Σ5 (001) twist boundary", "disorientation_deg": 36.9, "series": ["The resistance of grain boundaries in Nb (bcc): twist on (001)", "The resistance of the Σ5 (001) twist boundary in cubic conductors"], "method": "Landauer transmission at zero bias between two semi-infinite perfect crystals, from plane-wave PAW DFT in our DFT code, in r²SCAN, PBEsol and LAK (the meta-GGA of Lebeda, Aschebrock and Kümmel), all on one structure. The junction's potential comes from a slab of 156 atoms, with about 15 Å or more of each crystal, k-points that span 38 Å or more, a Gaussian smearing of 0.1 eV and no search for lower electronic states. Each crystal's potential comes from a bulk run of its own. The plane waves fade out smoothly around 330 eV in r²SCAN, 300 eV in PBEsol and 570 eV in LAK. The conductance per area, G, is averaged over the electrons' energies at 300 K, with the atoms at rest, and is summed over 311 inequivalent k-points in r²SCAN, which the program refined. With G₁ and G₂ the perfect crystals' ballistic conductances, the specific resistance is 1/G − (1/G₁ + 1/G₂)/2, a formula that takes the arriving electrons' directions to be randomised. 1 fΩ m² is 10⁻¹⁵ Ω m². In r²SCAN, PBEsol and LAK we left out the program's second self-consistent run, at 300 K and on refined k-points.", "structure_found_by": "The clean boundary is flat, ordered and at 0 K. 1,388 trials on interatomic potentials, ranked by the learned potential PET-MAD, proposed its forms. r²SCAN relaxed the best in a periodic bicrystal, whose boundaries are about 15 Å apart, and this is the lowest that ended soundly, or the simplest that ties with it. It was then set between two perfect crystals at r²SCAN's lattice, which were held at the offset of that bicrystal's grains, and r²SCAN relaxed the 22 Å between them again, in a slab with about 7 Å or more of each.", "tests": "On 15 ordered grain boundaries in 11 conductors, 25 Å of each crystal in the slab changed the resistance by at most 0.5%. Relaxing a region about 10 Å thicker around each of those boundaries changed its resistance by at most 2%. As a second code, SIESTA with TBtrans repeated 200 of our smaller ordered boundaries in PBEsol, on the same structures and by the same formula. Of those, 95 had a guest, and 183 were drawn at random. It gave no result on 2 more. Our DFT code's whole resistance differed from SIESTA's by a median 1.3%, and by at most 20%.", "lab_check": "This method missed its lab check. As a share of what measured polycrystals show for each boundary crossed, which is itself uncertain by up to twofold, the median resistance of clean coincidence boundaries was about 90% in Al, 20% in Cu and 20% in Ni. Against less certain measurements it was about 50% in Au and 80% in Mo. Aluminium's coherent twin resisted 9 times as much as in its one measurement, in each of two programs. Earlier studies by this method missed too, as real boundaries in bulk metals resisted more than the calculated ones.", "results": {"r²SCAN": {"specific_resistance_fOhm_m2": 0.69, "conductance_per_fOhm_m2": 0.8278, "perfect_crystal's_ballistic_conductance_per_fOhm_m2": 1.93, "percent_of_channels_reflected": 57.1, "percent_that_must_reflect_for_want_of_a_channel_at_the_same_wavevector_of_this_cell": 5.0, "program's_estimate_of_the_k_sum's_error_in_the_conductance_percent": 0.4}, "PBEsol": {"specific_resistance_fOhm_m2": 0.661, "conductance_per_fOhm_m2": 0.8509, "perfect_crystal's_ballistic_conductance_per_fOhm_m2": 1.95, "percent_of_channels_reflected": 56.3, "percent_that_must_reflect_for_want_of_a_channel_at_the_same_wavevector_of_this_cell": 5.0, "program's_estimate_of_the_k_sum's_error_in_the_conductance_percent": 0.5}, "LAK": {"specific_resistance_fOhm_m2": 0.721, "conductance_per_fOhm_m2": 0.8028, "perfect_crystal's_ballistic_conductance_per_fOhm_m2": 1.91, "percent_of_channels_reflected": 57.9, "percent_that_must_reflect_for_want_of_a_channel_at_the_same_wavevector_of_this_cell": 4.0, "program's_estimate_of_the_k_sum's_error_in_the_conductance_percent": 0.5}}, "range_across_methods_as_percent_of_their_mean": 8.7, "resistivity_that_one_such_boundary_across_a_line_every_10_nm_would_add_uOhm_cm": {"r²SCAN": 6.9, "PBEsol": 6.61, "LAK": 7.21}, "copper_calculated_likewise": {"boundary": "Σ5 (210)[001] symmetric tilt boundary", "specific_resistance_fOhm_m2": {"r²SCAN": 0.142, "PBEsol": 0.14, "LAK": 0.146}, "this_boundary's_over_that": {"r²SCAN": 4.9, "PBEsol": 4.7, "LAK": 4.9}}, "the_boundary": {"about": "In r²SCAN, for the clean boundary in the periodic bicrystal. A bond joins atoms within 3.99 Å. An atom is disturbed if its neighbours lie, as a root mean square, over a tenth of the shortest bond from their places in either grain.", "lattice_constants_A": [3.303, 3.303, 3.303], "energy_J_m2": 1.318, "excess_volume_A3_per_A2": 0.14, "repeat's_area_A2": 54.6, "the_boundary's_plane_is": "no mirror or glide plane", "disturbed_atoms_per_nm2": 33.0, "net_bonds_missing_per_nm2": 9.2, "shortest_distances_A": {"bicrystal": {"Nb–Nb": 2.55}, "bulk": {"Nb–Nb": 2.86}}}, "its_electrons": {"method": "r²SCAN", "percent_reflected_at_0.15_eV_below_the_Fermi_level_at_it_and_0.15_eV_above": [58, 57, 58], "least_and_most_Bader_charge_e": {"between_the_crystals": {"Nb": [-0.17, 0.16]}, "in_the_lower_crystal": {"Nb": -0.01}}}, "structure": {"repeat_in_the_plane_A": [[5.2232, -5.2232, 0.0], [5.2232, 5.2232, 0.0]], "lower_crystal": {"fills_the_heights_below_A": 3.452, "vectors_A": [[3.1339, -1.0446, 0.0], [1.0446, 3.1339, 0.0], [-2.0893, -1.0446, 1.6517]], "atoms_A": [["Nb", 7.835, 2.612, 7.582]]}, "atoms_between_A": [["Nb", 6.794, -0.521, 4.272], ["Nb", 2.608, -2.614, 4.271], ["Nb", 3.654, 0.521, 4.267], ["Nb", 4.701, 3.656, 4.276], ["Nb", 5.747, -3.656, 4.267], ["Nb", 4.7, -1.568, 5.916], ["Nb", 5.745, 1.56, 5.925], ["Nb", 1.57, -0.527, 5.924], ["Nb", 2.607, 2.614, 5.924], ["Nb", 8.878, 0.526, 5.925], ["Nb", 3.653, 0.522, 7.565], ["Nb", 5.744, -3.662, 7.565], ["Nb", 2.602, -2.617, 7.59], ["Nb", 4.699, 3.653, 7.589], ["Nb", 6.795, -0.524, 7.59], ["Nb", 4.697, -1.572, 9.195], ["Nb", 2.609, 2.612, 9.223], ["Nb", 1.56, -0.534, 9.223], ["Nb", 8.871, 0.526, 9.277], ["Nb", 5.745, 1.552, 9.277], ["Nb", 5.728, -3.631, 10.851], ["Nb", 3.661, 0.482, 10.851], ["Nb", 7.851, 2.555, 10.898], ["Nb", 4.694, 3.648, 10.899], ["Nb", 6.761, -0.481, 10.898], ["Nb", 7.777, -2.631, 12.382], ["Nb", 1.607, -0.522, 12.382], ["Nb", 4.692, -1.576, 12.439], ["Nb", 5.582, 1.691, 12.674], ["Nb", 9.026, 0.381, 12.674], ["Nb", 6.651, -0.264, 14.094], ["Nb", 7.955, 2.333, 14.096], ["Nb", 3.625, 0.146, 14.343], ["Nb", 5.758, -3.298, 14.345], ["Nb", 3.363, 3.015, 14.783], ["Nb", 6.022, 4.279, 14.785], ["Nb", 5.349, 1.898, 16.175], ["Nb", 9.256, 0.172, 16.175], ["Nb", 3.166, -1.975, 16.434], ["Nb", 6.219, -1.177, 16.433], ["Nb", 2.08, 1.035, 16.475], ["Nb", 7.301, 1.035, 17.905], ["Nb", 3.169, 3.115, 17.96], ["Nb", 6.209, 4.177, 17.959], ["Nb", 4.147, -0.001, 18.007], ["Nb", 5.232, -3.154, 18.007], ["Nb", 5.206, 2.075, 19.562], ["Nb", 9.389, -0.007, 19.563], ["Nb", 3.111, -2.105, 19.615], ["Nb", 6.261, -1.051, 19.616], ["Nb", 2.074, 1.033, 19.672], ["Nb", 7.294, 1.033, 21.246], ["Nb", 6.25, 4.158, 21.258], ["Nb", 8.338, -2.092, 21.258], ["Nb", 5.196, -3.142, 21.285], ["Nb", 4.169, -0.015, 21.285], ["Nb", 3.11, -2.102, 22.922], ["Nb", 2.067, 1.032, 22.932], ["Nb", 6.248, -1.058, 22.922], ["Nb", 5.199, 2.08, 22.917], ["Nb", 9.382, -0.016, 22.917], ["Nb", 7.288, 1.031, 24.568], ["Nb", 6.242, 4.16, 24.573], ["Nb", 5.2, -3.149, 24.578], ["Nb", 4.153, -0.013, 24.578], ["Nb", 3.111, 3.125, 24.574]], "upper_crystal": {"fills_the_heights_above_A": 25.393, "vectors_A": [[3.1339, 1.0446, 0.0], [-1.0446, 3.1339, 0.0], [-1.0446, -2.0893, 1.6517]], "atoms_A": [["Nb", 4.153, -0.015, 21.263]]}}, "run_times": ["r²SCAN relaxation between two leads, in our DFT code (106 atoms): 18 s on one H100.", "r²SCAN transmission in our DFT code (156 atoms): 3,361 s on 32 vCPUs (Intel Xeon).", "PBEsol transmission in our DFT code (156 atoms): 4,585 s on 32 vCPUs (Intel Xeon).", "LAK transmission in our DFT code (156 atoms): 1,536 s on 32 vCPUs (AMD EPYC)."]}